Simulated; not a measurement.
{"formula": "Ba2Zn15Ga2", "space_group": "R-3m", "property": "relaxed structure and formation energy", "method": {"name": "r²SCAN", "program": "dft", "known_error": "On alloys and other crystals with few anions or none in our tests, it missed measured formation enthalpies by 0.05 eV per atom and volumes by 1.5% on average. Its competing phases and elements may have used any of our builds. Put on one zero, their energies agreed within 0.13 meV per atom in nine of ten, but about one magnetic run in fifty ended in another state."}, "notes": ["A learned potential took the relaxation's first steps, and DFT finished it. No distortion of lower symmetry was looked for, except any that an order of spins or orbitals brings, so the crystal may be unstable against one.", "The hull is built from a list of measured and predicted phases of these elements, in the same method. Most of those were relaxed by a learned potential and then loosely by DFT, which in a few left the potential's cell as it was.", "The states at the Fermi level are averaged over about 0.1 eV.", "A label such as Zn1 counts that element's sites, in the structure's order.", "The formation energy is relative to bcc Ba, hcp Zn and α-Ga.", "Our list of phases has no other structure of this formula, so none was compared."], "structure": {"cell": {"a": 9.301, "c": 13.364}, "sites": [["Ba", "6c", 0, 0, 0.339], ["Zn", "9d", 0.5, 0, 0.5], ["Zn", "18f", 0.2885, 0, 0], ["Zn", "18h", 0.1662, 0.8338, 0.4934], ["Ga", "6c", 0, 0, 0.0971]], "relaxed_in": "r²SCAN", "before_relaxation": {"source": "a calculated one from the Alexandria database", "space_group": "R-3m", "cell": {"a": 9.437, "c": 13.534}, "sites": [["Ba", "6c", 0, 0, 0.3371], ["Zn", "9d", 0.5, 0, 0.5], ["Zn", "18f", 0.2922, 0, 0], ["Zn", "18h", 0.1639, 0.8361, 0.4908], ["Ga", "6c", 0, 0, 0.0971]]}}, "values": {"formation_energy_eV_per_atom": -0.175, "energy_above_hull_meV_per_atom": 93, "cohesive_energy_eV_per_atom": 1.85, "band_gap_eV": 0.0, "states_at_fermi_level_per_eV_per_atom": 0.17, "unenhanced_sommerfeld_coefficient_mJ_per_K2_per_mol_of_atoms": 0.4, "density_g_per_cm3": 6.94, "volume_Å3_per_atom": 17.56, "magnetic_order": "none", "dimensions_of_bonding": 3, "is_polar": false, "nearest_neighbours_Å": {"Ga–Ga": 2.59, "Zn–Zn": 2.63, "Ba–Ga": 3.23}, "neighbours": {"Ba": "1 Ga at 3.23 Å and 18 Zn at 3.33 to 3.54 Å", "Zn1": "8 Zn (4 at 2.63 and 4 at 2.69 Å), 2 Ga at 2.84 Å and 2 Ba at 3.54 Å [icosahedron]", "Zn2": "8 Zn at 2.63 to 2.91 Å, 2 Ga at 2.98 Å and 2 Ba at 3.33 Å [distorted icosahedron]", "Zn3": "8 Zn at 2.68 to 2.91 Å, 1 Ga at 2.88 Å and 3 Ba (1 at 3.38 and 2 at 3.49 Å) [distorted icosahedron]", "Ga": "1 Ga at 2.59 Å, 12 Zn (3 at 2.84, 3 at 2.88 and 6 at 2.98 Å) and 1 Ba at 3.23 Å"}, "lowest_mixture_of_other_formulas": [{"formula": "BaZn13", "space_group": "Fm-3c", "share_of_atoms": 0.85, "formation_energy_eV_per_atom": -0.216, "structure_is_from": "the Materials Project"}, {"formula": "BaGa2", "space_group": "P6/mmm", "share_of_atoms": 0.109, "formation_energy_eV_per_atom": -0.577, "structure_is_from": "the Materials Project"}, {"formula": "BaGa4", "space_group": "I4/mmm", "share_of_atoms": 0.041, "formation_energy_eV_per_atom": -0.509, "structure_is_from": "the Materials Project"}], "energy_above_that_mixture_meV_per_atom": 93}, "notes_on_the_results": {"notes": ["No lower state came from starting with parallel spins.", "Its electrons could fill whole bands, but these overlap the next by at least 0.83 eV."]}, "run_times": {"relaxation_and_ground_state": ["The learned potential PET-MAD, first guess at the structure, which DFT may not use (19 atoms): 10 s on 4 vCPUs (AMD EPYC).", "r²SCAN single point, 2 runs (19 atoms): 34 s (108 k-points, light settings) and 41 s (32 k-points, spin-polarised) on 4 vCPUs (Intel Xeon).", "r²SCAN single point, 3 runs (19 atoms): from 8 s to 14 s (both of those: 108 k-points, spin-polarised, light settings) on 16 vCPUs (Intel Xeon), summing to 36 s.", "r²SCAN relaxation (19 atoms, 112 k-points, 6 steps): 19 s on 16 vCPUs (Intel Xeon).", "r²SCAN single point with band energies (19 atoms, 175 k-points, bands at 92 k-points): 34 s on 16 vCPUs (Intel Xeon).", "Together these used 29 vCPU-minutes."]}}